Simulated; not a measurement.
{"formula": "C10H12ClN3O", "space_group": "P-1", "property": "spin–orbit splittings at the band edges", "method": {"name": "r²SCAN with spin–orbit coupling", "program": "dft", "known_error": "In our tests on 11 semiconductors with no atom heavier than tellurium, r²SCAN's split-off energies were typically 5% under the measured ones (in Carrier and Wei, arXiv:cond-mat/0403409), while its gaps are usually too narrow, and its spin splittings have had only one test against measurement (Sakano et al., arXiv:1205.3005)."}, "notes": ["The bands, and so the gap, were made self-consistent with spin–orbit coupling, with no atom moved.", "The crystal has an inversion, which with time reversal keeps every level twofold, so no band's spins are split.", "Coordinates of k are in the reciprocal axes of the conventional cell.", "The remaining notes are on the crystal's structure and ground state.", "In a crystal of molecules, the gap in r²SCAN+rVV10 was typically 35 to 45% narrower than by G₀W₀ in our tests."], "values": {"r²SCAN_gap_without_the_coupling_eV": 3.25, "r²SCAN_gap_with_the_coupling_eV": 3.25, "valence_top_at": "zone-boundary point k = (0.5, 0, 0.5)", "conduction_bottom_at": "zone-boundary point k = (0.5, 0, 0)", "valence_spin_splitting_meV": 0, "valence_spin_splitting_coefficient_α_eV_Å": 0, "conduction_spin_splitting_meV": 0, "conduction_spin_splitting_coefficient_α_eV_Å": 0}, "structure": {"cell": {"a": 6.986, "b": 7.813, "c": 10.041, "alpha": 89.04, "beta": 71.56, "gamma": 73.22}, "sites": [["C", "2i", 0.0184, 0.0013, 0.2525], ["C", "2i", 0.0269, 0.1222, 0.6511], ["C", "2i", 0.0701, 0.7996, 0.7373], ["C", "2i", 0.0778, 0.6968, 0.3066], ["C", "2i", 0.166, 0.9434, 0.1181], ["C", "2i", 0.177, 0.1028, 0.0435], ["C", "2i", 0.2218, 0.6395, 0.1713], ["C", "2i", 0.2684, 0.7626, 0.0745], ["C", "2i", 0.3142, 0.2548, 0.8385], ["C", "2i", 0.4701, 0.3579, 0.614], ["H", "2i", 0.0115, 0.3721, 0.0931], ["H", "2i", 0.0355, 0.7339, 0.6559], ["H", "2i", 0.0471, 0.5966, 0.38], ["H", "2i", 0.142, 0.0824, 0.5465], ["H", "2i", 0.241, 0.7566, 0.7194], ["H", "2i", 0.297, 0.4972, 0.1435], ["H", "2i", 0.3321, 0.4115, 0.5798], ["H", "2i", 0.3787, 0.7193, 0.9687], ["H", "2i", 0.398, 0.9782, 0.8567], ["H", "2i", 0.3943, 0.6985, 0.4792], ["H", "2i", 0.4972, 0.4655, 0.6665], ["H", "2i", 0.4846, 0.9153, 0.3303], ["O", "2i", 0.2131, 0.4064, 0.8952], ["N", "2i", 0.0423, 0.2454, 0.1248], ["N", "2i", 0.3039, 0.1007, 0.912], ["N", "2i", 0.4439, 0.2165, 0.706], ["Cl", "2i", 0.3932, 0.2123, 0.308]], "relaxed_in": "r²SCAN+rVV10", "starting_structure": "a measured one from the Crystallography Open Database"}, "ground_state": {"method": "r²SCAN+rVV10", "program": "dft", "energy_above_hull_meV_per_atom": 151, "magnetic_order": "none"}, "notes_on_the_results": {"notes": ["Without the coupling, neither edge is a threefold level that lies clear of the other bands, so no split-off energy is given."]}, "run_times": {"this_property": ["r²SCAN single point, 2 runs (54 atoms): 6 s (18 k-points) and 17 s (90 k-points) on 16 vCPUs.", "r²SCAN single point with band energies, 2 runs (54 atoms, 18 k-points): 11 s (bands at 51 k-points) and 21 s (bands at 94 k-points) on 16 vCPUs (AMD EPYC).", "r²SCAN+SOC single point with band energies (54 atoms, 18 k-points, with a search for the band edges over many further k-points): 17 s on 16 vCPUs (AMD EPYC).", "Together these used 19 vCPU-minutes."]}}